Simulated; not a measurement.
{"formula": "ScPd3Au3", "space_group": "R-3", "property": "electric field gradients and quadrupole couplings", "method": {"name": "r²SCAN", "program": "our DFT code", "known_error": "These runs use's own PAW data, which differ from the ground state's."}, "notes": ["The gradients are for atoms at rest. Vzz is the tensor's principal value of largest size. A coupling is the size of eQVzz/h, for the isotope's tabulated quadrupole moment Q (Stone, IAEA, INDC(NDS)-0833, 2021).", "Spin–orbit coupling is left out, which can move the gradients at and beside Au. In our tests it moved some heavy elements' by next to nothing, and Bi's in Bi₂Se₃ by over half."], "caution": "Some of these results are doubtful; see the notes after them.", "structure": {"cell": {"a": 7.544, "c": 14.144}, "sites": [["Sc", "6c", 0, 0, 0.237], ["Pd", "18f", 0.0466, 0.2391, 0.9182], ["Au", "18f", 0.0433, 0.2416, 0.4165]], "relaxed_in": "r²SCAN", "starting_structure": "a calculated one from the Alexandria database"}, "values": {"sites": {"Sc": {"Vzz_1e21_V_per_m2": 0.51, "asymmetry": 0.0, "isotope": "45Sc", "quadrupole_coupling_size_MHz": 2.71, "highest_NQR_line_MHz": 0.58}, "Pd": {"Vzz_1e21_V_per_m2": 4.26, "asymmetry": 0.67, "isotope": "105Pd", "quadrupole_coupling_size_MHz": 68.0, "highest_NQR_line_MHz": 19.0}, "Au": {"Vzz_1e21_V_per_m2": 10.7, "asymmetry": 0.28, "Vzz_axis": "at 50° to its shortest bond (to Pd)", "isotope": "197Au", "quadrupole_coupling_size_MHz": 142, "highest_NQR_line_MHz": 71.8}}}, "ground_state": {"method": "r²SCAN", "program": "our DFT code", "energy_above_hull_meV_per_atom": 60, "magnetic_order": "none"}, "notes_on_the_results": {"notes": ["By Löwdin's projections in our DFT code, Au's d orbitals hold 9.71 electrons, and dxy + dx²−y² − (dxz + dyz)/2 − dz² is +0.03, with z along the axis of Vzz. These counts move charge from anions to cations, so they compare only between sites with like neighbours, and to about 0.03 electron. A positive imbalance makes Vzz more positive, but uneven p orbitals, which aren't counted, often outweigh it.", "The gradient at Pd is what is left of large parts that cancel. In our repeats of gradients over 0.3 × 10²¹ V/m² that passed our other checks, our DFT code's and VASP's sizes differed by over a quarter at 3 of 36 sites of Pd.", "The gradient at Au is less sure than the known error says. Those of linear gold(I) were 11 to 38% too small, and those of square-planar gold(III) up to 1.9 mm/s off, most of all where the measured one is near zero.", "At Sc and Pd, a coarser mesh of k-points may change the gradient by up to a quarter, or by 0.04 × 10²¹ V/m² where it is small."]}, "run_times": {"this_property": ["Our DFT code, r²SCAN single point with electric field gradients (14 atoms, 10×10×10 k-mesh): 22 s on 16 vCPUs (AMD EPYC).", "Our DFT code, r²SCAN single point with electric field gradients on a coarser k-mesh as a check (14 atoms, 500 k-points): 72 s on 4 vCPUs (Intel Xeon).", "Our DFT code, r²SCAN single point (14 atoms, 500 k-points): 18 s on 16 vCPUs (Intel Xeon).", "Together these used 15 vCPU-minutes."]}}